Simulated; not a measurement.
{"formula": "CoPtSnO6", "space_group": "P4_2nm", "property": "plasma frequency and Fermi velocity", "method": {"name": "r²SCAN+U (U = 2.3 eV on Co)", "program": "The DFT code and BoltzTraP2 26.3.1", "known_error": "In our tests on 28 metals, its plasma frequencies missed the measured ones by 13% in the median and were mostly too high, most of all in the magnets Fe and FeSn, at 1.7 and 2.6 times the measured."}, "notes": ["BoltzTraP2 interpolated the bands from 148 irreducible k-points. The sums over the Fermi surface are at 300 K, without spin–orbit coupling. The plasma frequency is Drude's, unscreened. All electrons are taken to have one mean free path λ, which isn't calculated. Correlations that make electrons heavier are left out.", "These figures depend on the U, and this method can leave a real Mott insulator metallic.", "These are the figures of the magnetic order that is given, and can change much with that order.", "The remaining notes are on the crystal's structure and ground state.", "r²SCAN+U can choose the wrong magnetic order, or give one to a crystal that really has none."], "caution": "Some of these results are doubtful; see the notes after them.", "values": {"plasma_frequency_eV": 0.93, "rms_fermi_velocity_1e5_m_per_s": 1.24, "resistivity_times_mean_free_path_1e-16_ohm_m2": 73.1, "lowest_plasma_frequency_eV": 0.48, "highest_plasma_frequency_eV": 1.09, "resistivity_times_mean_free_path_along_best_axis_1e-16_ohm_m2": 54.7, "resistivity_times_mean_free_path_along_worst_axis_1e-16_ohm_m2": 224}, "structure": {"cell": {"a": 4.582, "c": 9.461}, "sites": [["Co", "2a", 0, 0, 0], ["Pt", "2a", 0, 0, 0.3317], ["Sn", "2a", 0, 0, 0.6647], ["O", "4c", 0.1868, 0.1868, 0.1658], ["O", "4c", 0.1986, 0.1986, 0.4926], ["O", "4c", 0.2007, 0.2007, 0.8343]], "relaxed_in": "r²SCAN+U (U = 2.3 eV on Co)", "starting_structure": "a calculated one from the Alexandria database"}, "ground_state": {"method": "r²SCAN+U", "program": "dft", "energy_above_hull_meV_per_atom": 83, "magnetic_order": "antiferromagnetic", "kind_of_order_is_decided_in_this_method": false}, "notes_on_the_results": {"notes": ["The plasma frequency is 1.09 eV in the ab plane and 0.48 along c, with a root mean square of 0.93. On their own k-mesh, these sums have 0.24 states per eV and atom at the Fermi level.", "The resistivity times λ is 54.7 × 10⁻¹⁶ Ω m² in the ab plane and 224 along c, with a harmonic mean of 73.1.", "In this method it has few carriers, whose number rests on a slight overlap of the bands, so these figures are only rough.", "The remaining notes are on the crystal's structure and ground state.", "The magnetic order is undecided, since the lowest states are too close to rank with confidence.", "The crystal comes out as a metal with its U, which suits insulators: a U favours moments, and an order of charges or orbitals that would open a gap can be missed."]}, "run_times": {"this_property": ["r²SCAN+U single point with band energies, 5 runs (36 atoms, 256 k-points, spin-polarised): from 69 s (bands at 27 k-points) to 5.4 min (bands at 320 k-points) on 16 vCPUs (AMD EPYC), summing to 16 min.", "BoltzTraP2, band interpolation and Boltzmann transport, 3 runs (36 atoms): from 4 s (14 bands, 27 irreducible k-points) to 4 s (16 bands, 148 irreducible k-points) on 4 vCPUs (Intel Xeon), summing to 12 s.", "Together these used 4.2 vCPU-hours."]}}